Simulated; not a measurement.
{"formula": "Fe2TiO4", "space_group": "P2_1", "property": "band gap", "method": {"name": "HSE06, without phonons or spin–orbit coupling", "program": "dft", "known_error": "In our tests on 44 magnetic insulators of 3d metals, HSE06 missed the measured gap, mostly an edge of absorption, by 0.7 eV on average, and was usually too wide."}, "notes": ["Whether the gap is direct is judged in the zone of the magnetic cell, which is twice as large as the crystal's primitive cell and folds its bands.", "The remaining notes are on the crystal's structure and ground state.", "r²SCAN+U can choose the wrong magnetic order, or give one to a crystal that really has none.", "With a U, an order of the d orbitals can distort a crystal far more than it really does."], "caution": "The crystal's structure or ground state is in some doubt; see the notes after the results.", "structure": {"cell": {"a": 2.986, "b": 9.948, "c": 5.068, "beta": 95.42}, "sites": [["Fe", "2a", 0.0209, 0, 0.2829], ["Fe", "2a", 0.2085, 0.3571, 0.2221], ["Ti", "2a", 0.4225, 0.6977, 0.2362], ["O", "2a", 0.0413, 0.2822, 0.5549], ["O", "2a", 0.1122, 0.1555, 0.0003], ["O", "2a", 0.3782, 0.8856, 0.0462], ["O", "2a", 0.4139, 0.5412, 0.4429]], "relaxed_in": "r²SCAN+U (U = 2.5 eV on Fe and 1.4 eV on Ti)", "starting_structure": "a calculated one from the Materials Project"}, "values": {"band_gap_eV": 2.27, "gap_type": "direct", "least_direct_gap_eV": 2.27, "sizes_of_the_largest_moments_within_atomic_spheres_μB": {"Fe": 3.39}}, "measured": ["Measured on Fe2TiO4 (Fd-3m): band gap 2.2 eV.", "Measured on Fe2TiO4 (Fd-3m): band gap 2.12 eV.", "Measured on Fe2TiO4 (phase not stated): ordered moment 4.2 μB (for Fe, 4.2 K)."], "ground_state": {"method": "r²SCAN+U", "program": "dft", "energy_above_hull_meV_per_atom": 45, "band_gap_eV": 1.72, "magnetic_order": "antiferromagnetic"}, "notes_on_the_results": {"notes": ["The remaining notes are on the crystal's structure and ground state.", "The crystal's relaxation began in space group Cmc2_1 with 14 atoms in the primitive cell, and didn't keep that symmetry.", "Another structure of this formula, one built by analogy with a form of Mn₂TiO₄, in space group P4_3, lies 40 meV per atom below the crystal.", "Another structure of this formula, in space group C2/m, lies 34 meV per atom below the crystal.", "The lowest calculated mixture of competing phases rests on the fitted energy of Fe, with which that metal's compounds are usually off by 0.1 eV for each of its atoms, and seldom by over 0.3. Alloys and other metal-rich compounds of Fe are left out in r²SCAN+U, and one of them might lower the mixture.", "Against the structure on which the magnetic orders were first compared, the lowest one's relaxation strains the crystal by up to 11.0% and shifts atoms by up to 0.46 Å."]}, "run_times": {"this_property": ["HSE06 single point with band energies (28 atoms, 32 k-points, bands at 3 k-points, spin-polarised): 3.5 min on 16 vCPUs (Intel Xeon)."]}}